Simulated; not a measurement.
{"formula": "K2GeTe3O12", "space_group": "R-3m", "property": "refractive index and optical absorption", "method": {"name": "r²SCAN by independent particles, moved to HSE06's gap, without excitons, local fields, phonons or spin–orbit coupling", "program": "dft", "known_error": "In our tests on 54 crystals with direct gaps over 1.2 eV, it missed the refractive index measured below the gap by 3% on average, while Abbe numbers were about a quarter too high, and absorption near the edge was often only half the measured."}, "notes": ["If p, d or f levels of Te form a band edge, spin–orbit coupling mixes them, which can brighten a weak or forbidden transition, though not one that parity forbids, and can shrink the spread between polarisations.", "The onsets share the error of HSE06's gap. In our tests on 31 oxides and halides of Zn, Cd, Ga, In, Ge, Sn or Sb, HSE06's gap was nearly always narrower than the measured one, by 0.55 eV on average.", "The remaining notes are on the crystal's structure and ground state.", "The gap in r²SCAN is typically 20 to 30% too narrow, by our tests."], "structure": {"cell": {"a": 7.138, "c": 16.85}, "sites": [["K", "6c", 0, 0, 0.3654], ["Ge", "3a", 0, 0, 0], ["Te", "9d", 0.5, 0, 0.5], ["O", "18h", 0.1288, 0.8712, 0.9409], ["O", "18h", 0.1317, 0.8683, 0.1953]], "relaxed_in": "r²SCAN", "starting_structure": "a guess, made by putting other elements into another crystal's structure, and relaxing or resizing it with learned potentials"}, "values": {"refractive_index_at_long_wavelengths": 1.82, "electronic_permittivity": 3.31, "refractive_index_at_589_nm": 1.86, "refractive_index_at_589_nm_by_polarisation": {"across c": 1.84, "along c": 1.89}, "birefringence_at_long_wavelengths": 0.048, "birefringence_at_589_nm": 0.051, "abbe_number": 29, "onset_of_direct_absorption_at_1_per_μm_eV": 3.67, "onset_above_band_gap_eV": 0.98, "onset_of_direct_absorption_at_10_per_μm_eV": 4.63, "direct_absorption_at_589_nm_per_μm": 0, "efficiency_of_an_ideal_solar_cell_0.5_μm_thick_by_direct_absorption_percent": 0.6}, "ground_state": {"method": "r²SCAN", "program": "dft", "energy_above_hull_meV_per_atom": 0, "magnetic_order": "none"}, "notes_on_the_results": {"notes": ["Every transition is moved up by 1.07 eV, which makes the least direct gap 2.94 eV, as in HSE06. The band gap in HSE06 is 2.69 eV, and without phonons nothing is absorbed between the two.", "The transition across r²SCAN's least direct gap, at Γ, is forbidden or nearly so: its Kane energy 2|p|²/m is under 0.01 eV. The first transition at that point whose mean Kane energy is 1 eV or more lies 0.75 eV higher.", "Direct absorption that is under 1 per μm, but can still matter in a thick piece, begins at the least direct gap of 2.94 eV.", "Some polarisation reaches 1 per μm at 3.65 eV, and at 3.86 eV all of them do, a spread of 0.21 eV. By axis, it is first reached at 3.65 eV across c and 3.86 eV along c.", "Up to 10 eV, the mean ε₂, smoothed by 0.1 eV, has a peak of 1.6 at 6.8 eV.", "Sunlight (AM1.5G) offers 4.1 mA/cm² above the band gap of 2.69 eV, of which a film 500 nm thick on a mirror, with no reflection at its front, absorbs 0.3 by direct transitions. With only the radiative loss of a perfect absorber with that gap, a film's efficiency would be 0.6%."]}, "run_times": {"this_property": ["HSE06 single point with band energies (18 atoms, 50 k-points, bands at 3 k-points): 36 s on 16 vCPUs (Intel Xeon).", "r²SCAN single point with independent-particle optics (18 atoms, 4×4×4 k-mesh, 130 bands, k·p interpolation between the k-points): 87 s on 4 vCPUs (Intel Xeon).", "r²SCAN single point with independent-particle optics (18 atoms, 4×4×4 k-mesh, 1 k-point for the optics, 26 empty bands): 18 s on 4 vCPUs (Intel Xeon).", "Together these used 17 vCPU-minutes."]}}